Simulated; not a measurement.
{"formula": "BaRhIn", "space_group": "Pnma", "property": "orbital make-up of the electronic states", "method": {"name": "r²SCAN, with Löwdin's projections of the states", "program": "our DFT code", "known_error": "In our tests on 61 crystals, our DFT code and VASP agreed within 0.05 eV on a centre and 1 point on a share nine times in ten, but another choice of orbitals often changes a share by 10 to 60% of itself, and typically moves a centre by 0.1 eV, or by 0.3 for an early metal's d and 0.7 for a metal's p."}, "notes": ["Our DFT code projects the states on free atoms' orbitals, made orthogonal by Löwdin's method, and our own script averages over energy, so counts and shares are approximate.", "A shell's centre is the mean energy of the middle 80% of its filled states, over all its element's atoms, and its marks are the means around their 10% and 90% points. Its count includes its share of the bonds, so a formally empty shell has one too.", "Energies are from the Fermi level, and states are counted down to −12 eV, or −17 for Ba 5p, In 5s and In 5p. A shell may have gaps between its marks, so its centre is a mean and needn't be a level. Weight in a distant band can pull a mark far out, and the centre too.", "Densities of states are of both spins, and are converged to about 5%, except beside narrow peaks and in dips. Those at the Fermi level are averaged over about 0.1 eV, so beside a steep edge they take in its tail.", "The rest of the states lies in shells that aren't named, such as most elements' outer s, or in no orbital, as between the atoms. Most metals' empty p shells aren't projected on, so their neighbours' counts and shares take in part of that weight.", "The empty d shell of Ba is projected on for the shares, and not for the counts.", "The d shell of Ba is wide enough to take in part of the neighbours' states, so its weight at the Fermi level can be too high.", "These states are calculated without spin–orbit coupling, which would split Ba 5p and In 5p."], "structure": {"cell": {"a": 7.901, "b": 4.508, "c": 8.695}, "sites": [["Ba", "4c", 0.0269, 0.25, 0.1747], ["Rh", "4c", 0.294, 0.25, 0.8728], ["In", "4c", 0.1397, 0.25, 0.5618]], "relaxed_in": "r²SCAN", "starting_structure": "a calculated one from the Alexandria database"}, "values": {"filled_shells": {"Ba 5p": {"electrons_per_atom": 5.9, "centre_eV": -13.57, "lower_mark_eV": -14.0, "upper_mark_eV": -12.9}, "Rh 4d": {"electrons_per_atom": 8.7, "centre_eV": -1.72, "lower_mark_eV": -2.7, "upper_mark_eV": -1.0}, "In 5s": {"electrons_per_atom": 1.4, "centre_eV": -5.52, "lower_mark_eV": -6.9, "upper_mark_eV": -2.2}, "In 5p": {"electrons_per_atom": 2.1, "centre_eV": -2.39, "lower_mark_eV": -7.2, "upper_mark_eV": -0.5}}, "states_at_the_fermi_level_per_eV_per_atom": 0.51, "mean_states_per_eV_per_atom_in_ranges_from_the_fermi_level": {"−1.5 to 0 eV": 0.99, "−0.3 to 0 eV": 0.45, "0 to 0.3 eV": 0.6, "0 to 1.5 eV": 0.58}, "shares_at_the_fermi_level_percent": {"In 5p": 30, "Rh 4d": 29, "Ba 5d": 26, "In 5s": 3, "the rest": 12}, "states_at_the_fermi_level_per_eV_per_atom_of_its_element": {"Ba 5d": 0.4, "Rh 4d": 0.45, "In 5s": 0.054, "In 5p": 0.46}}, "ground_state": {"method": "r²SCAN", "program": "our DFT code", "energy_above_hull_meV_per_atom": 30, "magnetic_order": "none"}, "notes_on_the_results": {"notes": ["Within 1.5 eV of the Fermi level the density of states, per eV and atom and averaged over about 0.1 eV, is highest (3.70) at −1.45 eV. It stays above half of that from −1.93 to −1.27 eV, which reaches beyond those 1.5 eV. Within 1.5 eV of the Fermi level it is lowest (0.39) at −0.35 eV.", "The remaining notes are on the crystal's structure and ground state.", "The crystal lies 30 meV per atom above another structure of this formula, one from Alexandria in space group P2_1/c."]}, "run_times": {"this_property": ["Our DFT code, r²SCAN single point with density of states, 2 runs (12 atoms, 160 k-points, 1,080-point k-mesh for the density of states): 52 to 81 s each on 16 vCPUs (Intel Xeon).", "Of these, the runs added for the analysis of the shells (methods run: r²SCAN) used 14 vCPU-minutes.", "Of these, the runs added for the analysis of the Fermi level (methods run: r²SCAN) used 22 vCPU-minutes.", "A calculation may also rest on runs that weren't added for it."]}}